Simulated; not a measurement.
{"formula": "VRh2Ir8", "space_group": "C2/m", "property": "Bader charges", "method": {"name": "r²SCAN, with Bader's analysis of the density", "program": "our DFT code", "known_error": "In our tests on over 100 crystals, our DFT code's and VASP's mean charges of an element differed by 0.01 e in the median, and by about 0.3 e at most, in perchlorates, where our DFT code's match a calculation with all the electrons."}, "notes": ["Sites are numbered by element in the order of the structure's list, and are given only where an element's atoms differ by 0.05 e or more.", "A Bader charge is not an oxidation state: in a salt it's usually smaller, and in an alloy it also counts how the atoms share the space.", "Our own script averages the atoms' charges, and gives any maximum of the density on a bond between two like atoms of a non-metal or metalloid to those atoms.", "Electrons between the atoms, as in an electride, count as an atom's unless the density has a maximum there.", "The values leave out spin–orbit coupling."], "values": {"mean_charges_e": {"V": 1.39, "Rh": 0.09, "Ir": -0.2}, "charges_of_unlike_sites_e": {"Ir1": -0.15, "Ir2": -0.18, "Ir3": -0.23, "Ir4": -0.23}, "mean_basin_volumes_Å3": {"V": 8.3, "Rh": 13.1, "Ir": 14.9}}, "structure": {"cell": {"a": 13.788, "b": 3.824, "c": 6.046, "beta": 105.28}, "sites": [["V", "2a", 0, 0, 0], ["Rh", "4i", 0.2746, 0, 0.3641], ["Ir", "4i", 0.0906, 0, 0.4483], ["Ir", "4i", 0.1805, 0, 0.9111], ["Ir", "4i", 0.3668, 0, 0.8219], ["Ir", "4i", 0.4563, 0, 0.268]], "relaxed_in": "r²SCAN", "starting_structure": "a calculated one from the Alexandria database"}, "ground_state": {"method": "r²SCAN", "program": "our DFT code", "energy_above_hull_meV_per_atom": 22, "magnetic_order": "none"}, "run_times": {"this_property": ["Our DFT code, r²SCAN single point with Bader charges (11 atoms, 600 k-points): 22 s on 16 vCPUs (AMD EPYC)."]}}